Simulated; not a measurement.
{"formula": "C", "crystal": "diamond", "space_group": "Fd-3m", "property": "how much a point defect lowers the lattice thermal conductivity", "of": {"defect": "Cu between the atoms", "charge": 1, "unpaired_electrons": 0, "masses_amu": {"Cu": 63.5}, "1e20_per_cm3_as_percent_of_the_atoms": 0.056}, "series": ["Defects between the atoms in diamond, at a charge of +1, as scatterers of heat", "Cu between the atoms in diamond, at each charge, as a scatterer of heat", "Cu between the atoms in different crystals, at a charge of +1, as a scatterer of heat"], "method": {"programs": "VASP 6.6.1 for the forces, phono3py 4.13 for three-phonon scattering and the Boltzmann equation, FourPhonon 1.3 for four-phonon scattering, and our own scripts for the sum over the three lowest branches, isotope scattering (by Tamura's formula), relaxations, force constants and T-matrix", "steps": ["The defect's spin and starting structure were taken from a separate search of ours in VASP, among several structures.", "It was relaxed in r²SCAN in supercells of 64 and 216 sites, and from r²SCAN's structure in HSE06 and in PBEsol in 64, each at that method's own lattice constants, in a uniform background charge. Since one k-point can distort a defect in the small supercell, r²SCAN relaxed it there with 4 symmetric ones, and the force that one alone then leaves was taken out of the other two methods' relaxations. Its distances and stretching constants are given for the large supercell in r²SCAN, and for the small one in the other two.", "In each of those, force constants were calculated for the guest and its first neighbours, and for any far-moved or spin-bearing atoms and their neighbours, by moves of ±0.02 Å, with symmetry used for equivalent atoms. HSE06 and PBEsol take the change from the small supercell to the large one from r²SCAN. Further out, to about 7 Å, the change in the force constants comes from the defect's strain and the pure crystal's third-order constants.", "Each phonon's rate of scattering is the T-matrix's, which holds to all orders for one defect in an endless crystal (after Mingo and others, 2010). It's averaged over the defect's orientations, multiplied by the concentration, and added to the phonon's other rates. A rate that is given for a frequency is a weighted mean over the phonons within about 12% of it, each scaled to it as the fourth power (or within about 20% and as the square, for the pure crystal's). So near a sharp resonance it can be far from the rate at that very frequency. Mass and bonds interfere, so their separate parts don't add up to the whole. A resonance here is a frequency at which one scattering channel's phase shift rises through an odd multiple of π/2, where that channel scatters as strongly as it can. It may be sharp or very broad, and is counted only if the shift goes on by at least 0.1π before it falls back. The shifts are found with the crystal's spectrum smoothed over about 0.2% of its highest frequency, so a resonance that needs a sharper feature of that spectrum, such as a flat band's edge, isn't counted. In 200 tests on coarser grids of frequencies and wavevectors, 96% gave the same result within 3%. In the others the lowest resonance moved by up to 60%, or was found on only one grid.", "The pure crystal was relaxed in each method, at 0 K and with no thermal expansion. HSE06's was relaxed in r²SCAN with the hybrid's change in the forces and stress added, as found in a supercell of 64 atoms.", "Its harmonic force constants come from moving each atom by ±0.02 Å, in r²SCAN in a supercell of 216 atoms. HSE06's and PBEsol's are those, plus the method's own difference from r²SCAN in 64 atoms. Each supercell has one k-point, away from Γ, and a cutoff of 420 eV.", "Its third- and fourth-order constants were fitted to the forces in small, randomly shaken supercells, in r²SCAN and in PBEsol. HSE06 has no fit of its own. It takes r²SCAN's, with the third order multiplied by 1.06, the ratio of the two methods' cubic forces in one shaken supercell.", "The conductivity is the lattice's alone, with three-phonon, four-phonon and natural isotope scattering, and is a mean over directions unless one is named. Relaxation times were summed over a mesh of 29,791 wavevectors, except in the three lowest branches, which our own script summed over 6,000 distinct ones that crowd towards Γ. There the three- and four-phonon rates are interpolated, with the three-phonon ones near Γ calculated on meshes two and four times as fine. For longer waves than were calculated, both are taken to fall as the square of the frequency. What the full solution of the Boltzmann equation adds to the relaxation times' result was taken from a mesh of 9,261 wavevectors, and the tunnelling between branches was added."], "known_error": "This method missed our pass mark against measurements at 300 K. For 11 impurities that give few free carriers, r²SCAN's added thermal resistivity is typically off by a factor of 1.6, either way, where the mark was 1.5. The worst three are off by 2.5 to 3, and the conductivity itself typically by 22%. Of 21 pairs of their samples that differ clearly, 15 are in the right order. A twelfth impurity gave no result. No interstitial is in that check. It's much worse for dopants that give free carriers. For five in Si, 3C-SiC and GaN, the measured added resistivity is typically four times r²SCAN's, and can be far more, probably because the carriers' own scattering is left out. So these values aren't those of a crystal with that many free carriers. The change in the force constants is cut off beyond the nearest atoms, in every method alike. Against r²SCAN's own forces for a frozen sound wave, on ten dopants, that put the bonds' part of the scattering off by about 10% in the middle of the acoustic band, and by a typical factor of 1.5 (2.7 at worst) at the lowest frequencies tested, either way. Against published calculations of 12 defects, r²SCAN's added resistivity is within 40% for nine. For three shallow dopants it's about two to four times smaller than theirs, which we haven't explained."}, "results": {"r²SCAN": {"mean_conductivity_at_300_K_without_free_carriers_W_per_m_K": {"pure": 2250, "1e17 per cm³": 2210, "1e18 per cm³": 2010, "1e19 per cm³": 1150, "1e20 per cm³": 259, "1e21 per cm³": 36.2}, "defects_per_cm3_that_lower_it_by": {"a tenth": 9e+17, "half": 1e+19}, "with_1e20_defects_per_cm3": {"fall_at_300_K_percent": 89, "added_thermal_resistivity_at_300_K_m_K_per_kW": 3.4, "conductivity_at_300_K_with_part_of_the_scattering_W_per_m_K": {"the change of the bonds alone, as if the guest had no mass": 216}, "other_conductivities_W_per_m_K": {"at 200 K": {"pure": 4770, "with_defects": 211}, "at 400 K": {"pure": 1540, "with_defects": 284}, "at 600 K": {"pure": 964, "with_defects": 287}, "with boundaries that limit free paths to 20 nm, at 300 K": {"pure": 77.9, "with_defects": 54.3}, "with boundaries that limit free paths to 100 nm, at 300 K": {"pure": 314, "with_defects": 122}, "with boundaries that limit free paths to 1000 nm, at 300 K": {"pure": 1220, "with_defects": 203}}, "below_which_half_of_the_heat_is_carried_by_relaxation_times_at_300_K": {"frequency_THz": {"pure": 14}, "free_path_nm": {"pure": 500}}, "mean_scattering_rates_of_phonons_at_300_K_per_ns": {"4 THz": {"by_the_defects": 29, "by_their_bonds_alone": 1600, "in_the_pure_crystal": 4.3}, "6 THz": {"by_the_defects": 27, "by_their_bonds_alone": 290, "in_the_pure_crystal": 8.7}, "8 THz": {"by_the_defects": 44, "by_their_bonds_alone": 190, "in_the_pure_crystal": 13}, "12 THz": {"by_the_defects": 180, "by_their_bonds_alone": 130, "in_the_pure_crystal": 19}, "16 THz": {"by_the_defects": 310, "by_their_bonds_alone": 250, "in_the_pure_crystal": 21}, "24 THz": {"by_the_defects": 200, "by_their_bonds_alone": 230, "in_the_pure_crystal": 40}}}, "lowest_resonance": {"frequency_THz": 1.9}, "the_guest's_neighbours": [{"to": "4 C", "distance_Å": 1.74, "stretching_constant_eV_per_Å2": 26.6}, {"to": "6 C", "distance_Å": 1.92, "stretching_constant_eV_per_Å2": 10.8}], "principal_stiffnesses_against_moving_that_atom_alone_eV_per_Å2": {"Cu": [33.1, 33.1, 33.1]}}, "HSE06": {"mean_conductivity_at_300_K_without_free_carriers_W_per_m_K": {"pure": 2510, "1e17 per cm³": 2470, "1e18 per cm³": 2240, "1e19 per cm³": 1300, "1e20 per cm³": 313, "1e21 per cm³": 56.4}, "defects_per_cm3_that_lower_it_by": {"a tenth": 9.1e+17, "half": 1.1e+19}, "with_1e20_defects_per_cm3": {"fall_at_300_K_percent": 88, "added_thermal_resistivity_at_300_K_m_K_per_kW": 2.8, "conductivity_at_300_K_with_part_of_the_scattering_W_per_m_K": {"the change of the bonds alone, as if the guest had no mass": 274}, "other_conductivities_W_per_m_K": {"at 200 K": {"pure": 5440, "with_defects": 318}, "at 400 K": {"pure": 1700, "with_defects": 324}, "at 600 K": {"pure": 1060, "with_defects": 322}, "with boundaries that limit free paths to 20 nm, at 300 K": {"pure": 79.3, "with_defects": 56.1}, "with boundaries that limit free paths to 100 nm, at 300 K": {"pure": 323, "with_defects": 130}, "with boundaries that limit free paths to 1000 nm, at 300 K": {"pure": 1300, "with_defects": 218}}, "below_which_half_of_the_heat_is_carried_by_relaxation_times_at_300_K": {"frequency_THz": {"pure": 14}, "free_path_nm": {"pure": 580}}, "mean_scattering_rates_of_phonons_at_300_K_per_ns": {"4 THz": {"by_the_defects": 120, "by_their_bonds_alone": 130, "in_the_pure_crystal": 3.3}, "6 THz": {"by_the_defects": 35, "by_their_bonds_alone": 1900, "in_the_pure_crystal": 6.9}, "8 THz": {"by_the_defects": 42, "by_their_bonds_alone": 450, "in_the_pure_crystal": 11}, "12 THz": {"by_the_defects": 130, "by_their_bonds_alone": 160, "in_the_pure_crystal": 17}, "16 THz": {"by_the_defects": 280, "by_their_bonds_alone": 240, "in_the_pure_crystal": 19}, "24 THz": {"by_the_defects": 200, "by_their_bonds_alone": 240, "in_the_pure_crystal": 38}}}, "lowest_resonance": {"frequency_THz": 3.1}, "the_guest's_neighbours": [{"to": "4 C", "distance_Å": 1.72, "stretching_constant_eV_per_Å2": 28.1}, {"to": "6 C", "distance_Å": 1.9, "stretching_constant_eV_per_Å2": 12.0}], "principal_stiffnesses_against_moving_that_atom_alone_eV_per_Å2": {"Cu": [34.9, 34.9, 34.9]}}, "PBEsol": {"mean_conductivity_at_300_K_without_free_carriers_W_per_m_K": {"pure": 2220, "1e17 per cm³": 2180, "1e18 per cm³": 1990, "1e19 per cm³": 1150, "1e20 per cm³": 265, "1e21 per cm³": 37.8}, "defects_per_cm3_that_lower_it_by": {"a tenth": 9.2e+17, "half": 1.1e+19}, "with_1e20_defects_per_cm3": {"fall_at_300_K_percent": 88, "added_thermal_resistivity_at_300_K_m_K_per_kW": 3.3, "conductivity_at_300_K_with_part_of_the_scattering_W_per_m_K": {"the change of the bonds alone, as if the guest had no mass": 224}, "other_conductivities_W_per_m_K": {"at 200 K": {"pure": 4770, "with_defects": 220}, "at 400 K": {"pure": 1510, "with_defects": 289}, "at 600 K": {"pure": 934, "with_defects": 289}, "with boundaries that limit free paths to 20 nm, at 300 K": {"pure": 79.5, "with_defects": 55.6}, "with boundaries that limit free paths to 100 nm, at 300 K": {"pure": 319, "with_defects": 125}, "with boundaries that limit free paths to 1000 nm, at 300 K": {"pure": 1210, "with_defects": 207}}, "below_which_half_of_the_heat_is_carried_by_relaxation_times_at_300_K": {"frequency_THz": {"pure": 14}, "free_path_nm": {"pure": 490}}, "mean_scattering_rates_of_phonons_at_300_K_per_ns": {"4 THz": {"by_the_defects": 30, "by_their_bonds_alone": 2400, "in_the_pure_crystal": 4.1}, "6 THz": {"by_the_defects": 27, "by_their_bonds_alone": 290, "in_the_pure_crystal": 8.2}, "8 THz": {"by_the_defects": 45, "by_their_bonds_alone": 180, "in_the_pure_crystal": 13}, "12 THz": {"by_the_defects": 180, "by_their_bonds_alone": 130, "in_the_pure_crystal": 19}, "16 THz": {"by_the_defects": 280, "by_their_bonds_alone": 230, "in_the_pure_crystal": 22}, "24 THz": {"by_the_defects": 190, "by_their_bonds_alone": 240, "in_the_pure_crystal": 42}}}, "lowest_resonance": {"frequency_THz": 1.8}, "the_guest's_neighbours": [{"to": "4 C", "distance_Å": 1.73, "stretching_constant_eV_per_Å2": 27.2}, {"to": "6 C", "distance_Å": 1.91, "stretching_constant_eV_per_Å2": 11.1}], "principal_stiffnesses_against_moving_that_atom_alone_eV_per_Å2": {"Cu": [33.3, 33.3, 33.3]}}}, "agreement": "At 300 K, 1e20 of these defects per cm³ lower the mean conductivity by 89% in r²SCAN, 88% in HSE06 and 88% in PBEsol. So the methods roughly agree on the added resistivity, whose largest value is 1.22 times the smallest. The lowest resonance is at 1.9 THz in r²SCAN, 3.1 THz in HSE06 and 1.8 THz in PBEsol.", "structure": {"host": {"cell_in_Å": {"r²SCAN": {"a": 3.561}, "HSE06": {"a": 3.543}, "PBEsol": {"a": 3.555}}, "sites_in_r²SCAN": [["C", "8a", 0.125, 0.125, 0.125]], "origin_choice": 2, "starting_structure": "a measured one from the Crystallography Open Database"}, "the_guest's_place_in_r²SCAN_as_fractions_of_the_cell": [0.875, 0.375, 0.875], "nearby_atoms_in_r²SCAN_in_Å_from_the_guest_with_x_along_a_and_y_in_the_plane_of_a_and_b": [["Cu", 0.0, 0.0, 0.0], ["C", 1.0, -1.0, 1.0], ["C", 1.0, 1.0, -1.0], ["C", -1.0, -1.0, -1.0], ["C", -1.0, 1.0, 1.0], ["C", 1.92, 0.0, 0.0], ["C", 0.0, 0.0, 1.92], ["C", 0.0, -1.92, 0.0], ["C", 0.0, 1.92, 0.0], ["C", 0.0, 0.0, -1.92], ["C", -1.92, 0.0, 0.0]]}, "notes": {"on all the methods": ["These values are for this defect alone, spread at random, with no clusters or precipitates. The higher concentrations may be far more than the crystal can dissolve.", "A charged defect comes with free carriers or with other defects that balance its charge, and their own scattering is left out, as is any heat that carriers conduct. For a shallow dopant, the free carriers can scatter more than the dopant does.", "Spin–orbit coupling is left out.", "In r²SCAN, the added resistivity at 1e20 per cm³ changes by 0.24% without the finest mesh of wavevectors, by relaxation times.", "In the small supercell, one k-point leaves a force of up to 0.10 eV/Å in r²SCAN on the structure that was relaxed with several. So the defect feels its periodic images strongly there, and the other methods' differences from r²SCAN are less sure.", "The pure crystal's own force constants and scattering rates were calculated once beforehand, in 65 core-hours, which the runs below leave out.", "VASP prints its BRMIX warning once in a charged cell's first, rough run, since that starts from neutral atoms' density. That one is harmless."], "on r²SCAN": ["One distortion of the atoms around the defect is nearly unstable, with 2.4% of its stiffness in the pure crystal. Small errors in the force constants then matter much, so these values are rough.", "Left free, it lost some of the symmetry of r²SCAN's structure in the small supercell, but gained under 1 meV by that. The single k-point lacks that symmetry too and is the likely cause, so it was relaxed again with the symmetry held, and that is the structure used."], "on PBEsol": ["One distortion of the atoms around the defect is nearly unstable, with 2.1% of its stiffness in the pure crystal. Small errors in the force constants then matter much, so these values are rough."]}, "run_times": ["r²SCAN relaxation in VASP (65 atoms): 406 s on 32 vCPUs (AMD EPYC).", "r²SCAN relaxation in VASP, 3 runs (65 to 217 atoms): 161 to 1,358 s each on 16 vCPUs (AMD EPYC, Intel Xeon).", "r²SCAN force constants in VASP, 3 runs (65 to 217 atoms): 300 to 1,744 s each on 16 vCPUs (AMD EPYC).", "the change in the force constants, and the supercell's stability, 4 runs: 2 to 3 s each on 4 vCPUs (AMD EPYC).", "the T-matrix, and the Boltzmann equation in phono3py, 3 runs: 298 to 543 s each on 16 vCPUs (AMD EPYC, Intel Xeon).", "the scattering's phase shifts, for any resonances, 3 runs: 97 to 104 s each on 16 vCPUs (AMD EPYC).", "HSE06 relaxation in VASP (65 atoms): 129 s on 16 vCPUs (Intel Xeon).", "HSE06 force constants in VASP (65 atoms): 736 s on 16 vCPUs (AMD EPYC).", "PBEsol relaxation in VASP (65 atoms): 213 s on 16 vCPUs (AMD EPYC).", "PBEsol force constants in VASP (65 atoms): 123 s on 16 vCPUs (AMD EPYC)."]}